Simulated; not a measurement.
{"formula": "Ba3Zr2TiO9", "space_group": "P-3m1", "property": "refractive index and optical absorption", "method": {"name": "r²SCAN by independent particles, moved to HSE06's gap, without excitons, local fields, phonons or spin–orbit coupling", "program": "dft", "known_error": "In our tests on 54 crystals with direct gaps over 1.2 eV, it missed the refractive index measured below the gap by 3% on average, while Abbe numbers were about a quarter too high, and absorption near the edge was often only half the measured."}, "notes": ["The onsets share the error of HSE06's gap. In our tests on 35 oxides of early transition metals to which it gave over 4 eV, HSE06's gap was always wider than the measured one, mostly an edge of absorption, by 1.0 eV on average.", "Coordinates of k are in the reciprocal axes of the conventional cell.", "The remaining notes are on the crystal's structure and ground state.", "In a wide-gap oxide of Ti, V, Nb, Ta, Mo or W, the gap in r²SCAN is typically 0 to 15% below the measured edge of absorption, by our tests."], "structure": {"cell": {"a": 5.841, "c": 7.16}, "sites": [["Ba", "1a", 0, 0, 0], ["Ba", "2d", "1/3", "2/3", 0.3361], ["Zr", "2d", "1/3", "2/3", 0.8273], ["Ti", "1b", 0, 0, 0.5], ["O", "3e", 0.5, 0, 0], ["O", "6i", 0.1612, 0.8388, 0.6597]], "relaxed_in": "r²SCAN", "starting_structure": "a calculated one from the Alexandria database"}, "values": {"refractive_index_at_long_wavelengths": 2.11, "electronic_permittivity": 4.46, "refractive_index_at_589_nm": 2.17, "birefringence_at_long_wavelengths": 0.0, "birefringence_at_589_nm": 0.001, "abbe_number": 28, "onset_of_direct_absorption_at_1_per_μm_eV": 4.31, "onset_above_band_gap_eV": 0.25, "onset_of_direct_absorption_at_10_per_μm_eV": 4.64, "direct_absorption_at_589_nm_per_μm": 0, "efficiency_of_an_ideal_solar_cell_0.5_μm_thick_by_direct_absorption_percent": 0.0}, "ground_state": {"method": "r²SCAN", "program": "dft", "energy_above_hull_meV_per_atom": 3, "magnetic_order": "none"}, "notes_on_the_results": {"notes": ["Every transition is moved up by 1.07 eV, which makes the least direct gap 4.25 eV, as in HSE06. The band gap in HSE06 is 4.06 eV, and without phonons nothing is absorbed between the two.", "The transition across r²SCAN's least direct gap, at a point near k = (0.02, 0.11, 0.19), is forbidden or nearly so: its Kane energy 2|p|²/m is under 0.01 eV. The first transition at that point whose mean Kane energy is 1 eV or more lies 1.15 eV higher.", "The polarisations' onsets lie close together: their spread, from where one reaches 1 per μm to where all do, is 0.01 eV.", "Up to 11 eV, the mean ε₂, smoothed, has peaks of 4.5 at 5.5 eV, 7.6 at 7.5 eV and 5.3 at 9.8 eV."]}, "run_times": {"this_property": ["HSE06 single point with band energies (15 atoms, 36 k-points, bands at 3 k-points): 19 s on 16 vCPUs (AMD EPYC).", "r²SCAN single point with independent-particle optics, 2 runs (15 atoms, 100 k-points): 19 s (1 k-point for the optics, 55 empty bands) and 13 min (76 empty bands) on 4 vCPUs (AMD EPYC).", "Together these used 57 vCPU-minutes."]}}